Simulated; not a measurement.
{"formula": "HfZr6Ti2", "space_group": "P6/mmm", "property": "plasma frequency and Fermi velocity", "method": {"name": "r²SCAN", "program": "The DFT code and BoltzTraP2 26.3.1", "known_error": "In our tests on 28 metals, its plasma frequencies missed the measured ones by 13% in the median and were mostly too high, most of all in the magnets Fe and FeSn, at 1.7 and 2.6 times the measured."}, "notes": ["BoltzTraP2 interpolated the bands from 1560 irreducible k-points. The sums over the Fermi surface are at 300 K, without spin–orbit coupling. The plasma frequency is Drude's, unscreened. All electrons are taken to have one mean free path λ, which isn't calculated. Correlations that make electrons heavier are left out."], "values": {"plasma_frequency_eV": 3.67, "rms_fermi_velocity_1e5_m_per_s": 3.52, "resistivity_times_mean_free_path_1e-16_ohm_m2": 14.0, "lowest_plasma_frequency_eV": 3.47, "highest_plasma_frequency_eV": 4.04, "resistivity_times_mean_free_path_along_best_axis_1e-16_ohm_m2": 12.9, "resistivity_times_mean_free_path_along_worst_axis_1e-16_ohm_m2": 14.6}, "structure": {"cell": {"a": 8.537, "c": 3.056}, "sites": [["Hf", "1a", 0, 0, 0], ["Zr", "6k", 0.3367, 0, 0.5], ["Ti", "2c", "1/3", "2/3", 0]], "relaxed_in": "r²SCAN", "starting_structure": "a calculated one from the Alexandria database"}, "ground_state": {"method": "r²SCAN", "program": "dft", "energy_above_hull_meV_per_atom": 52, "magnetic_order": "none"}, "notes_on_the_results": {"notes": ["The plasma frequency is 3.47 eV in the ab plane and 4.04 along c, with a root mean square of 3.67. On their own k-mesh, these sums have 0.89 states per eV and atom at the Fermi level.", "The resistivity times λ is 14.6 × 10⁻¹⁶ Ω m² in the ab plane and 12.9 along c, with a harmonic mean of 14.0."]}, "run_times": {"this_property": ["r²SCAN single point with band energies (9 atoms, 325 k-points, bands at 56 k-points): 19 s on 4 vCPUs (AMD EPYC).", "r²SCAN single point with band energies, 8 runs (9 atoms, 325 k-points): from 10 s (bands at 110 k-points) to 66 s (bands at 1,560 k-points) on 16 vCPUs (AMD EPYC), summing to 2.9 min.", "BoltzTraP2, band interpolation and Boltzmann transport, 5 runs (9 atoms, 13 bands): from 5 s (56 irreducible k-points) to 31 s (1,560 irreducible k-points) on 4 vCPUs (AMD EPYC), summing to 56 s.", "Together these used 52 vCPU-minutes."]}}